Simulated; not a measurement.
{"formula": "Hf2N2S", "space_group": "P-3m1", "property": "point defect", "of": {"defect": "S vacancy"}, "method": {"name": "r²SCAN supercell at one k-point, searched from several starting structures in PBEsol, corrected for its size, and set against HSE06's band edges", "program": "VASP 6.6.1, with our DFT code for the band edges and the permittivity, and pydefect 0.10.1 for the correction", "known_error": "Seven anion vacancies' levels were 0.6 eV from measured ones on average; formation energies were 0.5 eV off for Schottky and Frenkel pairs, nearly all in halides, and a like calculation of neutral oxygen vacancies was 0.8 eV off."}, "notes": ["Charges from +2 to 0 were calculated, in a supercell of 60 atoms whose images lie 9.6 Å apart. There, at one mean-value k-point, away from Γ, VASP relaxed five defect structures with PBEsol, and then, with r²SCAN, the best at each charge that the defect held. A relaxation stops, often at its first step in the second functional, once it is predicted to gain under 4 meV more in the first or 8 meV in the second, and that gain is counted. One that runs out of steps may have up to 50 meV left. The size correction (after Kumagai and Oba) uses a static permittivity of 21 to 25 by axis.", "The remaining notes are on the crystal's structure and ground state.", "A real form can lie above another if it is made at high pressure or temperature. DFT can also misrank two forms, as r²SCAN puts rutile above anatase, and hcp Co above bcc.", "The gap in r²SCAN is typically 20 to 30% too narrow, by our tests."], "caution": "Some of these results are doubtful; see the notes after them.", "structure": {"cell": {"a": 3.579, "c": 6.418}, "sites": [["Hf", "2d", "1/3", "2/3", 0.2966], ["N", "2d", "1/3", "2/3", 0.6342], ["S", "1a", 0, 0, 0]], "relaxed_in": "r²SCAN", "starting_structure": "a calculated one from the Materials Project"}, "values": {"host_band_gap_eV": 1.76, "stable_charges": [2, 1, 0], "further_charges_may_be_stable": true, "transition_levels": [{"charges": "+2/+1", "above_valence_band_eV": 1.21, "below_conduction_band_eV": 0.56}, {"charges": "+1/0", "above_valence_band_eV": 1.54, "below_conduction_band_eV": 0.23}], "formation_energy_with_fermi_level_at_valence_band_top_eV": {"+2": -0.81, "+1": 0.4, "0": 1.94}, "formation_energy_with_fermi_level_in_mid_gap_eV": 0.96, "growth_for_these_energies": {"favours_the_defect": "most", "chemical_potentials_from_elements_at_0_K_eV": {"S": -2.23}, "in_equilibrium_with": ["solid HfN from OQMD"]}, "opposite_growth": {"chemical_potentials_from_elements_at_0_K_eV": {"S": -0.99}, "in_equilibrium_with": ["N₂ gas at 1000 K and 1 bar", "solid HfS₂ from the Materials Project"], "adds_to_formation_energy_eV": 1.24}, "unpaired_electrons": {"+2": 0, "+1": 1, "0": 0}, "capture_of_a_carrier": {"charge_before": 1, "captures": "hole", "zero_phonon_line_eV": 1.2, "relaxation_energy_eV": 0.47, "mean_phonon_energy_meV": 45, "huang_rhys_factor": 10.5, "classical_barrier_to_nonradiative_capture_eV": 0.29, "emission_peak_if_radiative_eV": 0.74, "emission_width_at_300_K_eV": 0.41}}, "ground_state": {"method": "r²SCAN", "program": "our DFT code", "energy_above_hull_meV_per_atom": 15, "magnetic_order": "none"}, "notes_on_the_results": {"notes": ["Aligned by the mean electrostatic potential, HSE06's valence-band top lies 0.36 eV below r²SCAN's, and its conduction-band bottom 0.21 eV above r²SCAN's, whose gap is 1.20 eV with the supercell's settings. These values leave out spin–orbit coupling, which hardly changes the ground state's gap. Unless it is said below, a deep level stays put while those edges move, so its depth changes by that edge's shift.", "At a charge of +2, its 6 nearest Hf (at first 2.81 Å away) move about 0.15 Å outwards, and its 6 nearest N (at first 3.13 Å away) move about 0.1 Å inwards. At a charge of +1, with one unpaired electron and 59% of the atoms' spin on six Hf, its 6 nearest Hf (at first 2.81 Å away) move about 0.05 Å outwards, and its 6 nearest N (at first 3.13 Å away) move about 0.05 Å inwards. At a charge of 0, its 6 nearest Hf (at first 2.81 Å away) move by under 0.05 Å on average, and its 6 nearest N (at first 3.13 Å away) move about 0.05 Å inwards.", "At a charge of +1 the defect can capture a hole from the valence-band top, which frees 1.20 eV. The atoms then move, by 2.6 amu^½ Å in mass-weighted distance, and give 0.47 eV to phonons, so the emission peaks at 0.74 eV. Of that relaxation, 0.17 eV is the correction for the cell's size, mostly for the ions' polarisation beyond it. The motion and its forces are only those within the cell. By the forces that set off that motion, the phonons' mean energy is 45 meV, and so the Huang–Rhys factor is 11. That makes the band 0.34 eV wide at half its height in the cold, and 0.41 eV at 300 K. The two states' parabolas cross 0.29 eV up, which is the classical barrier to capture without light. Any error in HSE06's gap passes into these energies. Stiff modes rule the phonons' mean energy, so the Huang–Rhys factor is a lower bound. In our tests in GaN, this method's emission peaks were 0.15 to 0.9 eV too low.", "No run was made at a negative charge, since the search stops where PBEsol shows no level of the defect's own for more electrons, so such a state isn't ruled out.", "N₂ is taken as no richer than at 1000 K and 1 bar, and all else is at 0 K. With the Fermi level less than 0.40 eV above the valence-band top its energy is below zero, so it would form until it had pushed the Fermi level back.", "The remaining notes are on the crystal's structure and ground state.", "The crystal lies 15 meV per atom above another structure of this formula, one built by analogy with a form of Zr₂N₂S, in space group P6_3/mmc."]}, "run_times": {"this_property": ["Our DFT code, r²SCAN single point (5 atoms, 196 k-points): 5 s on 4 vCPUs (AMD EPYC).", "Our DFT code, HSE06 single point (5 atoms, 243 k-points): 13 s on 16 vCPUs (AMD EPYC).", "Our DFT code, r²SCAN single point with band energies (5 atoms, 320 k-points, bands at 4 k-points): 5 s on 4 vCPUs (AMD EPYC).", "Our DFT code, r²SCAN DFPT Γ-point phonons, permittivity and Born charges with their ground state (5 atoms, 243 k-points, further k-points of its own for the field's response): 32 s on 4 vCPUs (AMD EPYC).", "pydefect, finite-size charge corrections, 7 runs: 2 to 3 s each on 4 vCPUs (AMD EPYC), summing to 15 s.", "Its runs, timed or not, include those on the perfect crystal, and any on an element, but not those behind its hull of competing phases."]}}